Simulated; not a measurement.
{"material": "amorphous Si₈₀Al₂₀ oxynitride with 71% N", "nominal_atomic_percent": {"Al": 8.33, "N": 41.44, "O": 16.93, "Si": 33.3}, "how_its_cells_were_made": "The learned potential PET-MAD-S 1.6 cooled 6 melts of about 102 atoms (starting temperature 3700 to 4100 K) at 81 to 90 K/ps, with its pressure corrected to DFT's, to 45% of their starting temperature, and then to 300 K in a few ps. VASP, in r²SCAN+rVV10 without spin, then relaxed each glass's atoms and volume at 0 K. Springs kept the hot anions from pairing. So fast a quench leaves more disorder than a real glass has, and the composition may really crystallise or unmix.", "cells": 6, "density": {"method": "The volume that VASP's r²SCAN+rVV10 gave after the learned potential's quench.", "known_error": "It was 4% from the measured density (root mean square) in 45 oxide glasses and dense films.", "g_per_cm3": 3.01}, "thermal_conductivity": {"method": "Calculated by the harmonic theory of Allen and Feldman, in r²SCAN+rVV10 without spin, by our plane-wave PAW DFT code. That relaxed each cell's atoms again at its volume, to 0.003 eV/Å, and found its force constants by perturbation theory, at 500 eV and Γ. They were interpolated to 4×4×4 wavevectors, with the long-ranged forces of the Born charges. A mode's diffusivity sums its couplings to the others by the heat flux, and we gave that sum's delta function a Gaussian's standard deviation of 1.7 to 1.8 meV, which is four spacings of the lower half of the modes. The modes have Bose–Einstein statistics, and the structure is frozen at every temperature. Anharmonicity, the long free paths of sound waves, any electrons' heat and a film's interfaces are left out.", "known_error": "It usually reads low, and it failed its check on films. For about 55 bulk oxide glasses at room temperature, it gave a median 0.8 of the measured value, and 0.65 to 1.1 for eight in ten. About a quarter of those were measured as diffusivities, which we multiplied by our own heat capacities. For 19 oxide and nitride films the median was 0.8 too, but that range was 0.5 to 1.6, and it predicted the changes between one laboratory's films no better than assuming none. In–Zn and In–Ga–Zn oxides read 0.45 to 0.75, and no oxide of Hf or Zr could be checked. Other temperatures are nearly unchecked, and the cold values can be much lower still, as Si₃N₄'s was at 100 K.", "numerical_tests": "In tests on three to fourteen oxide cells each, other k-points, a higher cutoff or HSE06 moved the value at 300 K by under 2%. Twice the atoms moved Al₂O₃'s by 2%, and SiO₂'s by −1 ± 8%. VASP's force constants, with our own sum, agreed within 3% in two cells.", "cautions": ["Some of these results are doubtful; see the notes after them."], "at_300_k_w_per_m_k": 1.34, "its_standard_error_over_the_cells": 0.01, "by_cell_at_300_k_w_per_m_k": {"1": 1.32, "2": 1.32, "3": 1.39, "4": 1.33, "5": 1.36, "6": 1.3}, "thermal_diffusivity_at_300_k_mm2_per_s": 0.629, "by_temperature_w_per_m_k": {"100 K": 0.489, "150 K": 0.793, "200 K": 1.03, "250 K": 1.2, "300 K": 1.34, "400 K": 1.52, "500 K": 1.62, "600 K": 1.69}, "notes_on_the_results": {"cautions": ["In every cell, halving or doubling the Gaussian changes the value at 100 K by 13 to 17%."]}}, "minimum_thermal_conductivity": {"method": "Cahill and Pohl's formula, for comparison, with the speeds of sound from Voigt's averages of VASP's r²SCAN+rVV10 elastic constants. For those a learned potential proposed how the ions follow a strain.", "known_error": "For about 75 oxides and nitrides, the value at 300 K was a median 1.0 times the measured one, and 0.7 to 1.6 for eight in ten. Such cells' Young's moduli average about a fifth under the measured ones, so the speeds are probably a tenth low.", "longitudinal_and_transverse_speeds_km_per_s": [9.37, 5.42], "at_300_k_w_per_m_k": 1.5, "at_high_temperature_w_per_m_k": 2.3}, "thermodynamics": {"method": "Our harmonic sums over the same r²SCAN+rVV10 modes of our DFT code, at constant volume.", "known_error": "They weren't checked against measurements. They leave out anharmonicity, expansion, the glass transition and the configurational entropy.", "heat_capacity_j_per_g_k": {"100 K": 0.178, "150 K": 0.334, "200 K": 0.477, "250 K": 0.602, "300 K": 0.707, "400 K": 0.864, "500 K": 0.967, "600 K": 1.04}, "vibrational_entropy_at_300_k_j_per_k_and_mole_of_atoms": 10.8, "zero_point_energy_mev_per_atom": 107.0}, "vibrations": {"method": "Our sums over the same harmonic r²SCAN+rVV10 modes and Allen–Feldman diffusivities of our DFT code, with the cells pooled. A participation ratio is 1 where all atoms share a mode's energy equally.", "known_error": "They weren't checked against measurements. In four cells of various glasses, VASP's wavenumbers agreed within about 5 cm⁻¹ (root mean square). So small a cell describes the lowest band poorly, and overstates a localised mode's participation ratio.", "columns": ["per cent of the modes", "their mean diffusivity in mm²/s", "per cent of the conductivity at 300 K", "their mean participation ratio at Γ", "per cent of the infrared intensity at Γ, by the Born charges of every cell"], "by_wavenumber_per_cm": {"0 to 100": [1.1, 2.523, 7.4, 0.19, 0.1], "100 to 200": [8.0, 0.917, 19.5, 0.44, 0.8], "200 to 300": [12.4, 0.747, 23.0, 0.46, 1.8], "300 to 400": [13.7, 0.678, 20.5, 0.49, 3.8], "400 to 500": [11.9, 0.561, 12.9, 0.47, 7.5], "500 to 600": [9.0, 0.486, 7.1, 0.43, 6.3], "600 to 700": [8.7, 0.355, 4.1, 0.38, 8.0], "700 to 800": [8.5, 0.215, 1.9, 0.27, 16.0], "800 to 900": [8.5, 0.217, 1.5, 0.24, 21.1], "900 to 1000": [7.6, 0.226, 1.1, 0.2, 18.5], "1000 to 1100": [6.4, 0.266, 0.8, 0.18, 11.1], "1100 to 1200": [3.8, 0.207, 0.3, 0.1, 4.4], "1200 to 1300": [0.6, 0.085, 0.0, 0.02, 0.7]}}, "dielectric_response": {"method": "Perturbation theory in r²SCAN+rVV10 by our DFT code, on a shifted 2×2×2 mesh, with the ions' part from the harmonic modes at Γ. One soft mode can dominate that part in a cell, so these are medians over every cell.", "known_error": "These weren't themselves checked against measurements. In 356 oxide cells both constants were a median 2% above those of a method in VASP, whose static constant erred by about 25% against measured oxides. That one was 1.6 to 1.8 times too high for five of nine films with much La or Zr, and only 0.4 to 0.6 of the four highest measured constants, those of Nb₂O₅, SrTa₂O₆, LaLuO₃ and a bismuth borate.", "electronic_dielectric_constant": 3.69, "static_dielectric_constant": 8.06, "mean_born_charges_e": {"Al": 2.81, "N": -2.36, "O": -2.01, "Si": 3.25}}, "run_times": ["r²SCAN+rVV10 relaxation, perturbation theory with a field and Allen–Feldman sums in our DFT code, 6 runs (101 to 103 atoms): 345 to 377 s each on 16 vCPUs (AMD EPYC)."]}